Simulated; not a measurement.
{"formula": "Sr5Ga6O14", "space_group": "P2_1/c", "property": "point defect", "of": {"defect": "Mg on Ga's site", "site": ["Ga", "4e", 0.2688, 0.0862, 0.753]}, "method": {"name": "r²SCAN supercell at one k-point, searched from several starting structures in PBEsol, relaxed in VASP, given its energies by single points in our DFT code, corrected for its size, and set against HSE06's band edges", "program": "VASP 6.6.1 for the supercells' structures, with our DFT code for their energies, our DFT code for the band edges and the permittivity, and pydefect 0.10.1 for the correction", "known_error": "Twenty-four acceptors' levels were 0.26 eV from measured ones on average, and mostly too deep, and localised holes were up to 0.8 eV too deep; formation energies were 0.5 eV off for Schottky and Frenkel pairs, nearly all in halides, and a like calculation of neutral oxygen vacancies was 0.8 eV off. All those tests but the oxygen vacancies' had VASP's energies for the supercells, and not our DFT code's. The cells weren't relaxed again in our DFT code, which would usually change the energies only slightly. A capture's relaxation and emission peak are more sensitive to that."}, "notes": ["The remaining notes are on the crystal's structure and ground state.", "The measured crystal that matches it was made under high pressure, and may be only metastable at normal pressure.", "The gap in r²SCAN is typically 20 to 30% too narrow, by our tests."], "caution": "Some of these results are doubtful; see the notes after them.", "values": {"host_band_gap_eV": 4.76, "stable_charges": null, "transition_levels": [{"charges": "+2/+1", "above_valence_band_eV": null, "below_conduction_band_eV": null}, {"charges": "+1/0", "above_valence_band_eV": null, "below_conduction_band_eV": null}, {"charges": "0/-1", "above_valence_band_eV": 1.35, "below_conduction_band_eV": 3.41, "kind": "hole localised at the defect"}], "formation_energy_with_fermi_level_at_valence_band_top_eV": {"+2": null, "+1": null, "0": 1.64, "-1": 3.0}, "formation_energy_with_fermi_level_in_mid_gap_eV": 0.61, "growth_for_these_energies": {"favours_the_defect": "most", "chemical_potentials_from_elements_at_0_K_eV": {"Mg": -4.85, "Ga": -4.06}, "in_equilibrium_with": ["O₂ gas at 1000 K and 1 bar", "solid Sr₂Ga₂O₅ from the Materials Project", "solid MgO from the Materials Project"]}, "unpaired_electrons": {"+2": null, "+1": 0, "0": 1, "-1": 0}, "capture_of_a_carrier": {"charge_before": 0, "captures": "electron", "zero_phonon_line_eV": 3.41, "relaxation_energy_eV": 1.38, "mean_phonon_energy_meV": 51, "huang_rhys_factor": 27.3, "classical_barrier_to_nonradiative_capture_eV": 0.74, "emission_peak_if_radiative_eV": 2.02, "emission_width_at_300_K_eV": 0.72}}, "structure": {"cell": {"a": 8.156, "b": 8.191, "c": 10.894, "beta": 92.33}, "sites": [["Sr", "2a", 0, 0, 0], ["Sr", "4e", 0.1593, 0.09, 0.469], ["Sr", "4e", 0.4083, 0.7477, 0.0026], ["Ga", "4e", 0.1043, 0.7287, 0.7394], ["Ga", "4e", 0.2688, 0.0862, 0.753], ["Ga", "4e", 0.3867, 0.0598, 0.2122], ["O", "4e", 0.1015, 0.1816, 0.8377], ["O", "4e", 0.1058, 0.7208, 0.9056], ["O", "4e", 0.1633, 0.5774, 0.1618], ["O", "4e", 0.228, 0.5819, 0.6515], ["O", "4e", 0.3369, 0.2381, 0.6387], ["O", "4e", 0.4133, 0.0586, 0.3771], ["O", "4e", 0.4243, 0.0104, 0.8654]], "relaxed_in": "r²SCAN", "starting_structure": "a measured one from the Crystallography Open Database"}, "ground_state": {"method": "r²SCAN", "program": "our DFT code", "energy_above_hull_meV_per_atom": 4, "magnetic_order": "none"}, "notes_on_the_results": {"notes": ["Charges from +3 to −1 were calculated, in a supercell of 100 atoms whose images lie 11.6 Å apart. There, at one mean-value k-point, away from Γ, VASP relaxed 17 defect structures with PBEsol, and then, with r²SCAN, the best at each charge that the defect held. A relaxation stops, often at its first step in the second functional, once it is predicted to gain under 4 meV more in the first or 8 meV in the second, and that gain is counted. One that runs out of steps may have up to 50 meV left. The size correction (after Kumagai and Oba) uses a static permittivity of 8.2 to 12.2 by axis. Of three sites it is on the one that is lowest at a charge of −1, by 0.13 and 0.31 eV in PBEsol. Its other charges were started only there, and on another site its levels may differ.", "Aligned by the mean electrostatic potential, HSE06's valence-band top lies 0.77 eV below r²SCAN's, and its conduction-band bottom 0.31 eV above r²SCAN's, whose gap is 3.68 eV with the supercell's settings. Unless it is said below, a deep level stays put while those edges move, so its depth changes by that edge's shift.", "The formation energies and levels are from single points in our DFT code with r²SCAN, at the same k-point, on the structures that VASP relaxed: the perfect cell's and the defect's at charges of +3, +2, +1, 0 and −1, and also as the trapped hole distorts it. The elements' energies are our DFT code's too, as the chemical potentials are. The structures, the spins, the orbitals that decide which states count and the relaxation that follows a capture are VASP's. So are r²SCAN's own gap and band edges above, and the energy by which the perfect crystal traps a carrier, which therefore compares only roughly with the energies here.", "At the level (0/−1) the hole is localised on a pair of O that were 3.01 Å apart. Its energy is taken from the orbital that it empties, in the distorted cell with that orbital filled, since r²SCAN would spread it out, and moves with the valence-band top from r²SCAN to HSE06.", "At a charge of −1, it has 4 O at 1.92 to 1.96 Å, where Ga had 4 O at 1.83 to 1.86 Å. At a charge of +2, with one unpaired electron and 81% of the atoms' spin on two O, it has 5 O at 1.93 to 2.12 Å, where Ga had 4 O at 1.83 to 1.86 Å, and lies 1.0 Å off the site, and one O atom has moved 1.4 Å off its site. At a charge of 0 the defect has the localised hole. It is shared by two O, which close from 3.01 to 2.53 Å and hold 60% and 28% of its orbital.", "At a charge of +1 it or the atoms near it can rearrange, but the best such structure that was found misses being stable by 0.59 eV where it comes nearest: it has 5 O at 1.91 to 2.27 Å, where Ga had 4 O at 1.83 to 1.86 Å, and lies 0.7 Å off the site, and one O atom has moved 1.5 Å off its site.", "These energies put the crystal 4 meV per atom above its competing phases of other formulas, which is within the functional's error, so it is taken as level with them, which narrows the chemical potentials' range or fixes them.", "At a charge of 0 the defect can capture an electron from the conduction-band bottom, which frees 3.41 eV. The atoms then move, by 4.1 amu^½ Å in mass-weighted distance, and give 1.38 eV to phonons, so the emission peaks at 2.02 eV. Of that relaxation, 0.37 eV is the correction for the cell's size, mostly for the ions' polarisation beyond it. The motion and its forces are only those within the cell. By the forces that set off that motion, the phonons' mean energy is 51 meV, and so the Huang–Rhys factor is 27. That makes the band 0.62 eV wide at half its height in the cold, and 0.72 eV at 300 K. The two states' parabolas cross 0.74 eV up, which is the classical barrier to capture without light. Any error in HSE06's gap passes into these energies. Stiff modes rule the phonons' mean energy, so the Huang–Rhys factor is a lower bound. In our tests in GaN, this method's emission peaks were 0.15 to 0.9 eV too low.", "The closed shell at a charge of +1 came out unstable beside a stable open one, from whose structure it wasn't started. So a lower form or spin of it may have been missed, and its energy and levels aren't settled. By this method a hole also traps itself in the perfect crystal, by 0.95 eV, so no more than the rest of its depth binds it to the defect.", "These numbers aren't settled, and are only for information. With the Fermi level at the valence-band top, the formation energy came out at 2.00 eV at a charge of +1.", "O₂ is taken as no richer than at 1000 K and 1 bar, and all else is at 0 K. With the Fermi level less than 1.77 eV below the conduction-band bottom its energy is below zero, so it would form until it had pushed the Fermi level back.", "Only the nearest neighbours are listed, so longer bonds may be left out. HSE06 often makes so wide a gap too narrow, by a few tenths of an eV or, in the widest, by over 2 eV, so levels may lie further from one edge or both than is given, and one just inside the true gap may be missed. The edges' error also passes into the formation energies of charged states, and of those with a shallow or localised carrier.", "With two or more holes, this defect may have a lower structure than the search found, since two O atoms can then bond, and not every pair was tried. So the values that this is likeliest to change aren't given, and the others are for the structures that were found."]}, "run_times": {"this_property": ["Our DFT code, r²SCAN single point (50 atoms, 18 k-points): 12 s on 16 vCPUs (AMD EPYC).", "Our DFT code, r²SCAN single point, 7 runs (100 atoms, 1 k-point): from 79 s to 4.7 min (spin-polarised) on 4 vCPUs (Intel Xeon), summing to 16 min.", "Our DFT code, HSE06 single point with band energies (50 atoms, 8 k-points, bands at 1 k-point): 2.8 min on 32 vCPUs (AMD EPYC).", "Our DFT code, r²SCAN single point with band energies (50 atoms, 36 k-points, bands at 4 k-points): 19 s on 16 vCPUs (AMD EPYC).", "Our DFT code, r²SCAN single point with band energies (50 atoms, 36 k-points, bands at 12 k-points): 87 s on 4 vCPUs (Intel Xeon).", "Our DFT code, r²SCAN DFPT Γ-point phonons, permittivity and Born charges with their ground state (50 atoms, 18 k-points, further k-points of its own for the field's response): 5.1 min on 16 vCPUs (AMD EPYC).", "pydefect, finite-size charge corrections, 27 runs: 2 to 5 s each on 4 vCPUs, summing to 71 s.", "Its runs, timed or not, include those on the perfect crystal, and any on an element, but not those behind its hull of competing phases."]}}